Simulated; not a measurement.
{"formula": "CsPuVI6", "space_group": "P312", "property": "band gap", "method": {"name": "HSE06, without phonons or spin–orbit coupling", "program": "dft", "known_error": "We have no test on such magnets, and in our tests on four magnetic dioxides of actinides HSE06 missed the measured gap by 0.3 eV on average."}, "notes": ["Excitations within a partly filled d shell can absorb light far below this gap.", "Spin–orbit coupling, which is left out, splits a partly filled f shell, and may change this gap markedly.", "The remaining notes are on the crystal's structure and ground state.", "A partly filled 5f shell has several states in r²SCAN, and a calculation can end in one that is up to 0.1 eV per atom above the lowest, with another gap and another ranking of the magnetic orders.", "r²SCAN puts the filled 5f levels of plutonium too high and the empty ones too low, so the real gap may be much wider than r²SCAN's, as it was by 1.5 to 2 eV in our tests of three dioxides.", "r²SCAN+U+rVV10 can choose the wrong magnetic order, or give one to a crystal that really has none."], "caution": "The crystal's structure or ground state is in some doubt; see the notes after the results.", "structure": {"cell": {"a": 7.612, "c": 8.633}, "sites": [["Cs", "1a", 0, 0, 0], ["Pu", "1d", "1/3", "2/3", 0.5], ["V", "1f", "2/3", "1/3", 0.5], ["I", "6l", 0.3686, 0.0219, 0.6976]], "relaxed_in": "r²SCAN+U+rVV10 (U = 1 eV on V)", "starting_structure": "a calculated one from the Alexandria database"}, "values": {"band_gap_eV": 2.56, "gap_type": "direct", "valence_top_at": "M", "conduction_bottom_at": "M", "least_direct_gap_eV": 2.56, "band_gap_with_spin_orbit_eV": null, "sizes_of_the_largest_moments_within_atomic_spheres_μB": {"Pu": 4.91, "V": 2.7}}, "ground_state": {"method": "r²SCAN+U+rVV10", "program": "dft", "energy_above_hull_meV_per_atom": 62, "band_gap_eV": 1.05, "band_gap_with_spin_orbit_eV": 0.9, "magnetic_order": "ferromagnetic", "kind_of_order_is_decided_in_this_method": false}, "notes_on_the_results": {"notes": ["Both edges belong to the majority spin.", "HSE06 with spin–orbit coupling isn't set up here for magnets. The change that the coupling makes in r²SCAN+U+rVV10 would leave a gap of 2.41 eV, but what it does to this partly filled shell there needn't hold in HSE06.", "The remaining notes are on the crystal's structure and ground state.", "The ground state's moments on plutonium are the spins alone, without the orbital moments that spin–orbit coupling brings. The real moments on plutonium, and their order, may be quite different, or they may vanish.", "The magnetic order is undecided, since an order that lay near or below parallel spins in rougher runs has no final run on this structure.", "A distortion to a lower symmetry strains the crystal by up to 0.3% and shifts atoms by up to 0.03 Å, which is averaged out in the structure that is given."]}, "run_times": {"this_property": ["HSE06 single point with band energies (9 atoms, 3×3×3 k-mesh, bands at 6 k-points, spin-polarised): 24 min on 16 vCPUs (Intel Xeon).", "HSE06 single point with band energies (9 atoms, 3×3×3 k-mesh, bands at 6 k-points, spin-polarised): 14 min on 32 vCPUs (Intel Xeon).", "PBEsol+U single point, 3 runs (9 atoms, 8 k-points, spin-polarised): 40 s to 3.5 min each on 4 vCPUs (Intel Xeon), summing to 5.8 min.", "PBEsol+U search for the lowest filling of the orbitals (9 atoms, 8 k-points, spin-polarised, light settings): 11 min on 4 vCPUs (Intel Xeon).", "Together these used 15 vCPU-hours."]}}